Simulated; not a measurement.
{"material": "amorphous SiO₂/largely crystalline HfO₂ with an oxide layer of 75% Ge and 25% Al", "family": "dipole layers between amorphous silica and largely crystalline hafnia", "design": {"dopant": "Ge", "codopant": "Al", "share": 25}, "added_cations_1e14_per_cm2": {"Al": 1.81, "Ge": 5.44}, "method": "Learned potentials made this structure. NEP89 quenched the two films, and PET-MAD relaxed them, and then, with every mass set to 25 u, melted the middle of the stack at 5000 K, held it at 3200 K for 4.5 ps, cooled it to 1400 K in 9 ps and then to 100 K, and relaxed it. r²SCAN at 500 eV (PAW, Γ point, dipole correction) then relaxed it for up to 12 steps, towards 0.12 eV/Å. Atoms tagged 0 stayed where the potentials put them, and those tagged 2 moved as one body. The undoped stacks' and crystalline oxides' values were calculated beforehand in the DFT code, with the same PAW files. A threshold shift is the vacuum step of a blank, which is the same stack with a layer of HfO₂, less this stack's.", "check_against_measurements": "This method missed its check: for six elements, differences between mean shifts were 0.32 V off, where 0.25 was allowed and predicting no change gives 0.44. That supports a large change's direction, and not its size. The other quantities are unchecked. Measured with Al alone, in other stacks: +40 mV for each 10¹⁴/cm² (Suarez-Segovia et al., IEEE Electron Device Letters), and +0.12 V for 0.56 nm of its oxide (Zheng et al., IEEE Transactions on Electron Devices, 2022). No measured shift was compared for Ge.", "limits": "There is no silicon channel, gate metal or fixed charge, and the layer was put at the interface by hand. The potentials have no explicit long-range electrostatics. PET-MAD's energies favour large dipoles more than r²SCAN's do, so it probably exaggerates differences between layers. The slab's free faces can set its gap. The melt's height is fixed by an assumed volume for each oxide, which the added thickness mostly repeats.", "note": "This is one small glass. Its step scatters from glass to glass by 0.6 to 1.2 V, depending on the layer, so only the mean of many is a prediction. A state's shares are as the DFT code divides it among the atoms, and another division would give other shares.", "zero_of_the_shifts": "The blank only adds HfO₂ to HfO₂, which should shift nothing, yet its vacuum step lies 0.26 ± 0.05 V from that of the stack with no layer, for an unknown cause. So the zero of these shifts is unsure by about that much, and those from the blank were mostly more negative than the measured ones.", "threshold_shift_of_all_cells_V": {"mean": 0.017, "standard_error": 0.077, "cells": 126, "mean_from_the_stack_with_no_layer": 0.277}, "r2SCAN": {"vacuum_step_hafnia_less_silica_eV": -1.601, "slab_gap_eV": 3.642, "highest_filled_state_shares": {"Si": 0.0, "O": 0.95, "Hf": 0.05, "Ge": 0.0, "Al": 0.0}, "lowest_empty_state_shares": {"Si": 0.02, "O": 0.6, "Hf": 0.09, "Ge": 0.28, "Al": 0.02}, "threshold_shift_V": -0.265, "largest_force_left_eV_per_angstrom": 0.11, "dopants": {"Al": {"effective_coordination_number": 3.77, "oxygen_bond_angstrom": 1.747, "share_of_its_oxygens_on_Si": 0.38, "share_of_its_oxygens_on_Hf": 0.38}, "Ge": {"effective_coordination_number": 3.94, "oxygen_bond_angstrom": 1.754, "share_of_its_oxygens_on_Si": 0.32, "share_of_its_oxygens_on_Hf": 0.37}}, "Si_O_Si_bridges": 43, "oxygens_on_one_Si": 10, "O_O_bonds": 0}, "structure_from_the_learned_potentials": {"cell_angstrom": [10.5, 10.5, 29.0], "elements": "Si O O O O Si O Si O O O O O O O O Si O O O O Si Si O Si Si Si Si O O O O O O O O O Si O O O Si Si O O O Si O Si Si Si Si O O Si O O O O O O O Si Si O O Si Si O Si O O O O O O O Hf O O O O O O Hf Hf Hf Hf Hf Hf Hf O O Hf Hf Hf Hf Hf Hf Hf Hf Hf Hf O O O O O Hf O O O Hf O O Hf O O O O O O O O O O O O O Hf O O Hf O O O O O Hf O O O O O O Ge O Ge O Ge Al O O Ge Ge O O O O O Al O O O O O Ge", "tags": "00000110011001011111111110001000100000011011111001110100100101001111111022111212111212111222212111111221221221112122111222122212221122221112211211111111111111111111111", "positions_angstrom": [[9.438, 1.567, 7.376], [3.667, 6.087, 7.535], [10.252, 8.343, 5.755], [7.912, 2.169, 7.529], [0.241, 3.894, 8.657], [10.298, 7.372, 12.493], [4.757, 3.366, 13.461], [0.986, 3.529, 7.284], [6.335, 0.138, 7.29], [6.157, 6.579, 12.127], [3.09, 10.131, 11.862], [3.45, 8.221, 9.059], [4.907, 9.695, 5.398], [1.123, 1.385, 11.174], [9.073, 8.654, 8.255], [3.205, 4.862, 11.808], [2.206, 6.092, 11.464], [9.351, 2.403, 12.143], [1.529, 5.869, 9.979], [7.904, 3.369, 10.169], [3.02, 7.478, 11.621], [6.107, 7.416, 10.77], [8.552, 1.007, 11.974], [0.963, 6.224, 12.506], [0.075, 5.205, 9.597], [6.342, 1.71, 7.646], [2.511, 9.424, 8.469], [1.383, 8.343, 5.959], [0.501, 8.507, 13.485], [2.467, 2.821, 7.406], [5.47, 8.047, 7.339], [5.261, 2.635, 6.829], [3.675, 8.847, 18.251], [9.355, 0.16, 6.595], [1.267, 4.969, 6.61], [10.402, 2.577, 6.52], [9.43, 6.233, 8.995], [3.481, 10.419, 5.81], [10.253, 1.352, 8.77], [1.491, 10.064, 9.55], [5.366, 6.588, 9.564], [2.72, 5.62, 6.289], [4.183, 3.586, 11.966], [10.011, 4.674, 11.006], [5.905, 1.843, 9.182], [5.266, 8.775, 11.125], [2.419, 1.087, 12.084], [7.583, 8.795, 6.01], [6.082, 9.27, 6.475], [6.543, 2.535, 10.472], [3.916, 8.758, 12.027], [9.05, 7.7, 9.599], [2.229, 6.995, 5.525], [9.43, 0.095, 10.919], [9.071, 9.065, 6.666], [2.196, 9.582, 5.24], [2.011, 1.272, 13.63], [1.453, 8.596, 7.565], [3.56, 4.339, 5.622], [7.563, 7.821, 10.202], [3.37, 10.364, 7.451], [10.043, 7.879, 10.931], [4.518, 7.212, 8.348], [3.714, 2.834, 6.309], [1.774, 9.929, 15.539], [7.867, 4.464, 12.56], [1.528, 0.994, 15.134], [8.786, 3.778, 11.486], [3.449, 2.209, 11.61], [0.296, 0.561, 10.072], [5.47, 3.616, 11.005], [3.457, 1.497, 5.379], [0.272, 9.817, 21.733], [3.776, 2.043, 21.942], [8.85, 5.89, 19.706], [9.221, 0.645, 19.252], [7.055, 8.113, 14.515], [7.275, 0.57, 23.322], [5.508, 3.657, 20.142], [7.27, 9.816, 21.735], [4.112, 1.134, 18.047], [3.738, 6.424, 17.874], [2.05, 3.436, 20.059], [5.522, 6.977, 23.753], [7.225, 4.577, 19.616], [3.774, 0.569, 23.321], [8.939, 2.262, 18.135], [7.022, 10.498, 19.744], [2.034, 7.467, 18.518], [2.023, 8.408, 22.218], [9.023, 3.161, 22.238], [9.021, 4.535, 23.707], [2.024, 1.72, 23.757], [9.268, 7.398, 18.512], [5.523, 8.407, 22.218], [0.324, 10.017, 19.706], [2.383, 2.351, 18.106], [5.847, 1.188, 16.992], [5.488, 7.852, 18.212], [3.923, 4.901, 19.549], [3.788, 10.276, 19.652], [7.272, 5.827, 23.332], [3.772, 5.828, 23.332], [2.14, 5.969, 19.876], [9.022, 6.976, 23.753], [5.521, 9.782, 23.685], [8.722, 3.276, 14.868], [2.021, 4.535, 23.706], [5.524, 3.159, 22.238], [6.34, 9.83, 17.957], [8.996, 3.361, 19.989], [1.914, 0.728, 19.384], [0.272, 5.826, 23.331], [7.582, 7.537, 17.323], [3.771, 4.567, 21.753], [0.274, 0.57, 23.321], [6.605, 5.218, 14.789], [3.774, 5.224, 15.198], [5.554, 0.026, 15.365], [0.272, 4.568, 21.751], [5.522, 4.535, 23.706], [7.273, 4.569, 21.752], [2.015, 8.722, 20.158], [0.273, 2.045, 21.942], [9.026, 9.78, 23.686], [2.022, 6.976, 23.751], [5.384, 0.747, 20.352], [3.773, 7.291, 21.936], [0.272, 7.29, 21.934], [9.023, 8.406, 22.218], [7.913, 4.121, 17.562], [0.328, 3.14, 18.111], [2.025, 3.159, 22.238], [9.024, 1.719, 23.76], [7.272, 7.29, 21.935], [7.275, 2.045, 21.943], [5.775, 3.035, 16.059], [4.925, 7.768, 16.098], [0.385, 4.65, 19.594], [5.526, 1.72, 23.76], [2.024, 9.782, 23.686], [0.362, 6.172, 18.184], [9.029, 8.671, 20.044], [3.768, 9.816, 21.733], [4.318, 8.594, 13.607], [5.473, 8.896, 14.856], [7.002, 1.817, 18.652], [5.074, 4.156, 14.937], [9.719, 8.482, 15.929], [7.914, 4.471, 15.826], [3.543, 6.638, 16.102], [7.032, 1.315, 11.47], [3.598, 3.844, 17.979], [8.815, 1.515, 14.893], [8.276, 7.544, 15.628], [1.919, 7.352, 16.086], [2.252, 1.954, 16.175], [8.414, 0.48, 13.536], [8.907, 6.94, 13.183], [5.856, 6.021, 19.16], [7.41, 5.995, 13.127], [0.385, 8.734, 18.2], [5.599, 8.667, 20.072], [10.444, 1.217, 15.347], [8.041, 1.25, 16.447], [8.928, 5.908, 15.702], [0.865, 8.49, 15.206]]}, "structure_after_r2SCAN": {"cell_angstrom": [10.5, 10.5, 29.0], "elements": "Si O O O O Si O Si O O O O O O O O Si O O O O Si Si O Si Si Si Si O O O O O O O O O Si O O O Si Si O O O Si O Si Si Si Si O O Si O O O O O O O Si Si O O Si Si O Si O O O O O O O Hf O O O O O O Hf Hf Hf Hf Hf Hf Hf O O Hf Hf Hf Hf Hf Hf Hf Hf Hf Hf O O O O O Hf O O O Hf O O Hf O O O O O O O O O O O O O Hf O O Hf O O O O O Hf O O O O O O Ge O Ge O Ge Al O O Ge Ge O O O O O Al O O O O O Ge", "tags": "00000110011001011111111110001000100000011011111001110100100101001111111022111212111212111222212111111221221221112122111222122212221122221112211211111111111111111111111", "positions_angstrom": [[9.438, 1.567, 7.376], [3.667, 6.087, 7.535], [10.252, 8.343, 5.755], [7.912, 2.169, 7.529], [0.241, 3.894, 8.657], [10.31, 7.444, 12.452], [4.75, 3.479, 13.422], [0.986, 3.529, 7.284], [6.335, 0.138, 7.29], [6.142, 6.631, 12.12], [3.075, 10.171, 11.814], [3.45, 8.221, 9.059], [4.907, 9.695, 5.398], [1.174, 1.457, 11.104], [9.073, 8.654, 8.255], [3.192, 4.882, 11.736], [2.21, 6.137, 11.432], [9.384, 2.455, 12.153], [1.532, 5.921, 9.944], [7.946, 3.386, 10.152], [3.052, 7.506, 11.623], [6.103, 7.448, 10.753], [8.578, 1.061, 11.983], [0.968, 6.29, 12.474], [0.092, 5.22, 9.581], [6.342, 1.71, 7.646], [2.511, 9.424, 8.469], [1.383, 8.343, 5.959], [0.508, 8.599, 13.416], [2.467, 2.821, 7.406], [5.47, 8.047, 7.339], [5.261, 2.635, 6.829], [3.682, 9.066, 18.174], [9.355, 0.16, 6.595], [1.267, 4.969, 6.61], [10.402, 2.577, 6.52], [9.43, 6.233, 8.995], [3.481, 10.419, 5.81], [10.253, 1.352, 8.77], [1.484, 10.059, 9.546], [5.367, 6.596, 9.565], [2.72, 5.62, 6.289], [4.209, 3.64, 11.908], [10.059, 4.693, 11.0], [5.923, 1.854, 9.186], [5.27, 8.821, 11.077], [2.461, 1.154, 12.024], [7.583, 8.795, 6.01], [6.082, 9.27, 6.475], [6.571, 2.574, 10.456], [3.926, 8.813, 11.993], [9.053, 7.703, 9.586], [2.229, 6.995, 5.525], [9.472, 0.137, 10.956], [9.071, 9.065, 6.666], [2.196, 9.582, 5.24], [2.042, 1.407, 13.555], [1.453, 8.596, 7.565], [3.56, 4.339, 5.622], [7.572, 7.822, 10.198], [3.37, 10.364, 7.451], [10.058, 7.932, 10.889], [4.518, 7.212, 8.348], [3.714, 2.834, 6.309], [1.795, 10.076, 15.438], [7.892, 4.526, 12.515], [1.551, 1.144, 15.059], [8.821, 3.816, 11.467], [3.54, 2.229, 11.549], [0.317, 0.583, 10.069], [5.514, 3.684, 10.968], [3.457, 1.497, 5.379], [0.275, 10.072, 21.654], [3.779, 2.298, 21.862], [8.856, 6.132, 19.619], [9.237, 0.89, 19.201], [7.097, 8.365, 14.448], [7.278, 0.826, 23.242], [5.51, 3.896, 20.069], [7.274, 10.072, 21.655], [4.124, 1.359, 17.967], [3.75, 6.638, 17.802], [2.062, 3.678, 19.975], [5.526, 7.233, 23.673], [7.228, 4.818, 19.544], [3.777, 0.824, 23.241], [8.953, 2.484, 18.068], [7.047, 10.738, 19.668], [2.047, 7.693, 18.444], [2.026, 8.663, 22.138], [9.026, 3.416, 22.158], [9.024, 4.79, 23.627], [2.027, 1.976, 23.678], [9.28, 7.637, 18.421], [5.526, 8.663, 22.138], [0.339, 10.25, 19.622], [2.383, 2.573, 18.015], [5.858, 1.392, 16.928], [5.498, 8.073, 18.147], [3.921, 5.12, 19.463], [3.807, 10.507, 19.567], [7.275, 6.082, 23.252], [3.775, 6.083, 23.252], [2.149, 6.206, 19.803], [9.025, 7.232, 23.673], [5.524, 10.037, 23.605], [8.78, 3.441, 14.86], [2.024, 4.79, 23.627], [5.527, 3.414, 22.159], [6.348, 10.054, 17.892], [9.003, 3.6, 19.913], [1.916, 0.966, 19.293], [0.276, 6.082, 23.251], [7.582, 7.759, 17.253], [3.774, 4.822, 21.673], [0.277, 0.826, 23.241], [6.623, 5.384, 14.696], [3.813, 5.416, 15.142], [5.539, 0.229, 15.296], [0.275, 4.824, 21.671], [5.526, 4.791, 23.626], [7.276, 4.824, 21.672], [2.015, 8.961, 20.078], [0.276, 2.301, 21.862], [9.029, 10.035, 23.606], [2.025, 7.232, 23.671], [5.399, 0.97, 20.268], [3.776, 7.546, 21.856], [0.275, 7.546, 21.854], [9.026, 8.661, 22.138], [7.913, 4.329, 17.511], [0.334, 3.37, 18.028], [2.028, 3.415, 22.158], [9.027, 1.975, 23.68], [7.276, 7.545, 21.855], [7.278, 2.3, 21.864], [5.851, 3.252, 15.977], [4.958, 7.97, 16.044], [0.384, 4.884, 19.507], [5.529, 1.975, 23.68], [2.027, 10.037, 23.606], [0.368, 6.398, 18.112], [9.035, 8.91, 19.957], [3.771, 10.071, 21.653], [4.342, 8.712, 13.569], [5.501, 9.093, 14.795], [7.012, 2.04, 18.578], [5.088, 4.336, 14.852], [9.744, 8.618, 15.871], [7.902, 4.628, 15.769], [3.574, 6.84, 16.033], [7.06, 1.369, 11.47], [3.605, 4.061, 17.89], [8.844, 1.675, 14.856], [8.272, 7.72, 15.561], [1.943, 7.525, 16.013], [2.269, 2.116, 16.094], [8.417, 0.58, 13.552], [8.908, 7.029, 13.132], [5.862, 6.247, 19.083], [7.439, 6.057, 13.06], [0.401, 8.967, 18.118], [5.595, 8.896, 19.999], [10.47, 1.36, 15.287], [8.061, 1.416, 16.402], [8.901, 6.08, 15.651], [0.875, 8.64, 15.134]]}, "run_times": ["melt and quench of 2 cells with the learned potential PET-MAD, 64 runs (167 atoms): 1,915 to 5,042 s each on 4 vCPUs (AMD EPYC, Intel Xeon).", "r²SCAN relaxation, 128 runs (167 atoms): 102 to 1,306 s each on 16 vCPUs (AMD EPYC, Intel Xeon).", "HSE06 single point, 4 runs (167 atoms): 376 to 426 s each on 16 vCPUs (AMD EPYC)."]}